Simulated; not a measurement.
{"formula": "CdSiP2", "space_group": "I-42d", "property": "the elastic constants, and the bulk, shear and Young's moduli", "method": {"name": "small strains, starting from the crystal as relaxed in r²SCAN", "program": "our DFT code", "run_in": "r²SCAN", "as_run": ["Our DFT code strained the relaxed crystal, in r²SCAN."], "in_general": "The cell is strained slightly along each independent direction, its atoms are relaxed, and the elastic constants are read from the stresses, in the ground state's own method and magnetic order. The moduli are Hill's means for a dense polycrystal at 0 K. They say how a perfect crystal gives at first, and nothing of when it yields or breaks. Our DFT code, VASP or ABINIT gives the forces and stresses, and our own scripts fit the constants to them. Outside our DFT code they also relax the atoms, and they correct VASP's stress for its cutoff."}, "notes": ["Our DFT code strained the relaxed crystal, in r²SCAN."], "values": {"bulk_modulus_in_GPa": 83, "shear_modulus_in_GPa": 43, "Young's_modulus_in_GPa": 109}, "structure": {"cell": {"a": 5.696, "c": 10.476}, "sites": [["Cd", "4a", 0, 0, 0], ["Si", "4b", 0, 0, 0.5], ["P", "8d", 0.2963, 0.25, 0.125]], "relaxed_in": "r²SCAN", "starting_structure": "a calculated one from the Open Quantum Materials Database"}, "notes_on_the_results": {"notes": ["Elastic constants in GPa (atoms relaxed under strains of about 1%, x along a and y in the plane of a and b): C₁₁ = 127, C₁₂ = 58.6, C₁₃ = 66.9, C₃₃ = 109, C₄₄ = 57.9, C₆₆ = 54.0.", "A polycrystal, by Hill's mean: bulk modulus 83.1 GPa, shear modulus 42.5 GPa, Young's modulus 109 GPa, Poisson's ratio 0.28."]}, "run_times": {"this_calculation": ["Our DFT code, r²SCAN relaxation in a fixed cell for the elastic constants, 2 runs (8 atoms, 5×5×5 k-mesh): 28 s (5 steps) and 34 s (6 steps) on 16 vCPUs (AMD EPYC).", "Our DFT code, r²SCAN relaxation in a fixed cell for the elastic constants, 3 runs (8 atoms, 5×5×5 k-mesh): from 11 s (2 steps) to 28 s (5 steps) on 4 vCPUs (AMD EPYC), summing to 65 s.", "Together these used 21 vCPU-minutes."]}}